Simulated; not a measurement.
{"formula": "Tl2YBiS4", "space_group": "P2/m", "property": "band gap", "method": {"name": "HSE06, without phonons or spin–orbit coupling, but for the values that name the coupling", "program": "dft", "known_error": "In our tests on 56 compounds of Tl, Pb or Bi, HSE06 without spin–orbit coupling missed the measured gap by 0.5 eV on average, and was usually too wide."}, "notes": ["The change that spin–orbit coupling makes to the gap is from HSE06 made self-consistent with it.", "In our tests on 16 gaps under 4 eV, HSE06 with the coupling was 0.2 eV narrower than measured on average, and it can be 1 eV narrower in an ionic crystal.", "Coordinates of k are in the reciprocal axes of the conventional cell.", "The remaining notes are on the crystal's structure and ground state.", "The ground state's two gaps alone don't show whether spin–orbit coupling has inverted the bands."], "values": {"band_gap_eV": 1.31, "gap_type": "indirect", "valence_top_at": "zone-boundary point k = (0, 0, 0.5)", "conduction_bottom_at": "zone-boundary point k = (0.5, 0.5, −0.5)", "least_direct_gap_eV": 1.72, "least_direct_gap_at": "Γ", "band_gap_with_spin_orbit_eV": 0.84, "least_direct_gap_with_spin_orbit_eV": 1.08}, "structure": {"cell": {"a": 7.036, "b": 4.038, "c": 7.758, "beta": 107.4}, "sites": [["Tl", "1a", 0, 0, 0], ["Tl", "1e", 0.5, 0.5, 0], ["Y", "1f", 0, 0.5, 0.5], ["Bi", "1g", 0.5, 0, 0.5], ["S", "2m", 0.2275, 0, 0.7028], ["S", "2n", 0.2565, 0.5, 0.2921]], "relaxed_in": "r²SCAN+rVV10", "starting_structure": "a calculated one from the Alexandria database"}, "ground_state": {"method": "r²SCAN+rVV10", "program": "dft", "energy_above_hull_meV_per_atom": 0, "band_gap_eV": 1.0, "band_gap_with_spin_orbit_eV": 0.54, "magnetic_order": "none"}, "run_times": {"this_property": ["HSE06 single point with band energies, 2 runs (8 atoms): 7 s (45 k-points, bands at 5 k-points) and 12 s (72 k-points, bands at 3 k-points) on 16 vCPUs (AMD EPYC).", "HSE06+SOC single point with band energies (8 atoms, 45 k-points, bands at 2 k-points): 56 s on 16 vCPUs (AMD EPYC).", "Together these used 20 vCPU-minutes."]}}